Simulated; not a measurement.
{"formula": "NaEuTi2O6", "space_group": "Pmn2_1", "property": "refractive index and optical absorption", "method": {"name": "r²SCAN by independent particles, moved to HSE06's gap, without excitons, local fields, phonons or spin–orbit coupling", "program": "dft", "known_error": "We have no test on magnets, and in our tests on 54 other crystals with direct gaps over 1.2 eV, it missed the refractive index measured below the gap by 3% on average."}, "notes": ["Spin–orbit coupling, which is left out, splits a partly filled f shell, and may change the gap and this spectrum markedly.", "The onsets share the error of HSE06's gap. We have no test on trivalent europium, whose empty 4f level may set the gap, and in our tests on three chalcogenides of divalent europium, whose gaps start from 4f levels, HSE06 was 1 to 1.5 eV narrower than the measured gap.", "Coordinates of k are in the reciprocal axes of the conventional cell.", "The remaining notes are on the crystal's structure and ground state.", "r²SCAN puts Eu's filled 4f levels too high, which narrows the gap of a compound of divalent Eu or closes it, and its volume can be 5% too small. It also binds trivalent Eu too weakly, by about 0.6 eV for each Eu atom beyond its usual error, in our test against measurement.", "Beside the open 4f shell of trivalent Ce, Eu or Yb, the gap in r²SCAN usually opens at the 4f levels, and was 4 to 8 times too narrow in our tests on five oxides.", "r²SCAN can choose the wrong magnetic order, or give one to a crystal that really has none."], "caution": "Some of these results are doubtful; see the notes after them.", "values": {"refractive_index_at_long_wavelengths": 2.22, "electronic_permittivity": 4.93, "refractive_index_at_589_nm": 2.33, "refractive_index_at_589_nm_by_polarisation": {"along a": 2.33, "along b": 2.34, "along c": 2.33}, "birefringence_at_long_wavelengths": 0.014, "birefringence_at_589_nm": 0.011, "abbe_number": 10, "onset_of_direct_absorption_at_1_per_μm_eV": 2.98, "onset_above_band_gap_eV": 0.04, "onset_of_direct_absorption_at_10_per_μm_eV": 3.02, "direct_absorption_at_589_nm_per_μm": 0, "efficiency_of_an_ideal_solar_cell_0.5_μm_thick_by_direct_absorption_percent": 4.7}, "structure": {"cell": {"a": 7.655, "b": 5.451, "c": 5.353}, "sites": [["Na", "2a", 0, 0.2239, 0], ["Eu", "2a", 0, 0.7001, 0.496], ["Ti", "4b", 0.2477, 0.2394, 0.4898], ["O", "2a", 0, 0.2655, 0.5651], ["O", "2a", 0, 0.7701, 0.925], ["O", "4b", 0.2102, 0.9476, 0.3058], ["O", "4b", 0.2196, 0.4571, 0.2149]], "relaxed_in": "r²SCAN", "starting_structure": "a calculated one from the Alexandria database"}, "ground_state": {"method": "r²SCAN", "program": "dft", "energy_above_hull_meV_per_atom": 25, "magnetic_order": "ferromagnetic"}, "notes_on_the_results": {"notes": ["Every transition is moved up by 2.36 eV, which makes the least direct gap 2.98 eV, as in HSE06. The band gap in HSE06 is 2.94 eV, and without phonons nothing is absorbed between the two.", "The transition across r²SCAN's least direct gap, at a point near k = (0.13, 0.48, 0.38), is weak: its Kane energy 2|p|²/m is 0.01 eV, as a mean over polarisations (0.00 along a, 0.03 along b and 0.00 along c). The first transition at that point whose mean Kane energy is 1 eV or more lies 2.90 eV higher. But absorption is strong just above that gap, so the transition across the least direct gap doesn't describe the edge.", "Up to 10 eV, the mean ε₂, smoothed by 0.1 eV, has peaks of 3.6 at 3.2 eV and 7.8 at 7.2 eV.", "Sunlight (AM1.5G) offers 2.2 mA/cm² above the band gap of 2.94 eV, of which a film 500 nm thick on a mirror, with no reflection at its front, absorbs 2.0. With only the radiative loss of a perfect absorber with that gap, a film's efficiency would be 4.7%. That is as uncertain as the absorption near the edge.", "The shift exceeds the gap that it corrects, so the strength of the absorption near the edge is uncertain. Where that absorption is strong, the index is uncertain too, even at long wavelengths. In a magnet one shift for all transitions is crude, and those within an ion's own shell, which colour many such crystals, are missing. r²SCAN misplaces the f levels of Eu, so the transitions from or to them are unreliable.", "The remaining notes are on the crystal's structure and ground state.", "The crystal lies 25 meV per atom above another structure of this formula, one from our own calculations in space group Pmc2_1.", "Its Eu has a moment of about 6 μB, which marks it as trivalent, or nearly so. The real trivalent ion has no moment in its ground state, since its orbital moment, which is left out here, cancels its spin. r²SCAN also puts its one empty majority-spin 4f level at or just above the Fermi level, which closes any real gap or makes it far too narrow."]}, "run_times": {"this_property": ["HSE06 single point with band energies (20 atoms, 32 k-points, bands at 6 k-points, spin-polarised): 1.9 min on 16 vCPUs (Intel Xeon).", "r²SCAN single point with independent-particle optics (20 atoms, 192 k-points, 96-point k-mesh for the optics, 189 bands, k·p interpolation between the k-points, spin-polarised): 55 s on 16 vCPUs (AMD EPYC).", "r²SCAN single point with independent-particle optics (20 atoms, 192 k-points, 1 k-point for the optics, 69 empty bands, spin-polarised): 2.1 min on 16 vCPUs (Intel Xeon).", "Together these used 80 vCPU-minutes."]}}